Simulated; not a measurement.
{"formula": "Ba2OI2", "space_group": "Ibam", "property": "effective masses", "method": {"name": "r²SCAN+rVV10 without spin–orbit coupling or phonons, as the bare bands' conductivity masses, averaged over each edge's carriers at 300 K", "program": "The DFT code and BoltzTraP2 26.3.1", "known_error": "In our tests against HSE06 with spin–orbit coupling, r²SCAN's mean masses were 8% off for the electrons of 12 semiconductors and 13% off for the holes of nine, which were mostly too light."}, "notes": ["A carrier's mass is the harmonic mean over directions.", "The distance to the next band is the least at one k-point, among the states within 0.1 eV of the edge.", "Spin–orbit coupling on its heavy atoms can change the masses markedly.", "Coordinates of k are in the reciprocal axes of the conventional cell.", "The remaining notes are on the crystal's structure and ground state.", "The gap in r²SCAN+rVV10 is typically 20 to 30% too narrow, by our tests.", "With spin–orbit coupling a gap in r²SCAN+rVV10 is usually too narrow, so it needn't be nearer the real one than the gap without."], "structure": {"cell": {"a": 7.445, "b": 14.012, "c": 6.794}, "sites": [["Ba", "8j", 0.174, 0.094, 0], ["O", "4a", 0, 0, 0.25], ["I", "8j", 0.1607, 0.3499, 0]], "relaxed_in": "r²SCAN+rVV10", "starting_structure": "a calculated one from the Materials Project"}, "values": {"electron_mass_mₑ": 0.53, "electron_masses_by_direction_mₑ": {"along c": 0.42, "along b": 0.49, "along a": 0.8}, "electron_density_of_states_mass_mₑ": 0.54, "effective_density_of_conduction_states_at_300_K_per_cm3": 1e+19, "conduction_bottom_at": "zone-boundary point k = (0, 1, 0)", "distance_to_the_next_conduction_band_eV": 1.01, "hole_mass_mₑ": 2.2, "hole_masses_by_direction_mₑ": {"along c": 1.8, "along a": 1.8, "along b": 4.3}, "hole_density_of_states_mass_mₑ": 3.4, "effective_density_of_valence_states_at_300_K_per_cm3": 1.6e+20, "valence_top_at": "Γ", "distance_to_the_next_valence_band_eV": 0.06}, "ground_state": {"method": "r²SCAN+rVV10", "program": "dft", "energy_above_hull_meV_per_atom": 0, "magnetic_order": "none"}, "run_times": {"this_property": ["r²SCAN+rVV10 single point with band energies (10 atoms, 32 k-points, bands at 32 k-points): 15 s on 4 vCPUs (AMD EPYC).", "r²SCAN+rVV10 single point with band energies, 5 runs (10 atoms, 32 k-points): from 10 s (bands at 50 k-points) to 23 s (bands at 265 k-points) on 16 vCPUs (AMD EPYC), summing to 92 s.", "BoltzTraP2, band interpolation and Boltzmann transport (10 atoms, 7 bands, 517 irreducible k-points): 14 s on 4 vCPUs (AMD EPYC).", "Together these used 26 vCPU-minutes."]}}